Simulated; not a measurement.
{"formula": "KTeF6", "space_group": "R-3m", "property": "effective masses", "method": {"name": "r²SCAN without spin–orbit coupling or phonons, as the bare bands' conductivity masses, averaged over each edge's carriers at 300 K", "program": "The DFT code and BoltzTraP2 26.3.1", "known_error": "Our tests don't cover masses that fail their checks, or that are from a gap under 0.1 eV."}, "notes": ["Carrier masses, by BoltzTraP2 on the DFT code's bands in r²SCAN without spin–orbit coupling, whose gap is 0.09 eV. They are averaged over the carriers in all of a band edge's valleys at 300 K, with one relaxation time. Below, k is in the reciprocal axes of the conventional cell. The figures in these notes are only a guide, and aren't given as values.", "The remaining notes are on the crystal's structure and ground state.", "r²SCAN can choose the wrong magnetic order, or give one to a crystal that really has none."], "caution": "Some of these results are doubtful; see the notes after them.", "structure": {"cell": {"a": 7.663, "c": 7.552}, "sites": [["K", "3a", 0, 0, 0], ["Te", "3b", 0, 0, 0.5], ["F", "18h", 0.118, 0.882, 0.656]], "relaxed_in": "r²SCAN", "starting_structure": "a calculated one from the Alexandria database"}, "values": {"electron_mass_mₑ": null, "hole_mass_mₑ": null}, "ground_state": {"method": "r²SCAN", "program": "dft", "energy_above_hull_meV_per_atom": 93, "magnetic_order": "ferromagnetic", "kind_of_order_is_decided_in_this_method": false}, "notes_on_the_results": {"notes": ["Electrons, whose edge lies at Γ: 1.19 mₑ in the ab plane and 0.97 along c, with a harmonic mean of 1.10. Their density-of-states mass, that of one band with both spins which would hold as many carriers as all their valleys do, is 0.67 mₑ. At the edge's own wavevector, the next band of its spin lies 5.90 eV higher. Among the states within 0.1 eV of the edge, that vertical distance falls to about 5.59 eV. The other spin's edge lies about 4.72 eV higher.", "Holes, whose edge lies at a point near k = (0, 0, 0.89): 5.32 mₑ in the ab plane and 2.27 along c, with a harmonic mean of 3.67. Their density-of-states mass, that of one band with both spins which would hold as many carriers as all their valleys do, is 3.61 mₑ. At the edge's own wavevector, the next band of its spin lies 3.93 eV lower. Among the states within 0.1 eV of the edge, that vertical distance falls to about 3.76 eV. The other spin's edge lies about 3.62 eV lower.", "With a gap under 0.1 eV the masses are unsure, since a slight error in the levels could close it, or change a light mass greatly.", "The remaining notes are on the crystal's structure and ground state.", "The crystal's relaxation began in space group C2/m with 8 atoms in the primitive cell, and ended within 0.03 Å of the higher symmetry of space group R-3m.", "The magnetic order is undecided, since a rougher run with opposed spins, which are slight within the atomic spheres, ended near or below parallel spins and wasn't followed up.", "In r²SCAN, a gap as narrow as this crystal's is often half the real one, or less.", "By the formula's charges, its Te has a partly filled s shell, so in the real crystal those ions may split into two valences, and have no moments. In our tests the lowest forms of BaBiO₃, SrBiO₃ and BiO₂ had two Bi sites and no moments."]}, "run_times": {"this_property": ["r²SCAN single point with band energies, 6 runs (8 atoms, 810 k-points, spin-polarised): from 9 s (bands at 1 k-point) to 33 s (bands at 291 k-points) on 16 vCPUs, summing to 2.0 min.", "BoltzTraP2, band interpolation and Boltzmann transport (8 atoms, 2 bands, 598 irreducible k-points): 6 s on 4 vCPUs (Intel Xeon).", "Together these used 33 vCPU-minutes."]}}